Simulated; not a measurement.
{"step": "cyclo[C(CCH)CCHCHCH]* → cyclo[C(C)CCHCHCH]* + CH*", "face": "NiAl(110)", "about": "Part of a network of reactions for the thermal atomic layer deposition of NiAl on itself. The slab was cut from the crystal at rev-vdW-DF2's lattice (a = 2.881 Å), and is 6.2 Å thick, with its lowest 50% of atoms held and Al and Ni outermost. In rev-vdW-DF2 it had the lowest surface energy of 8 endings of 5 low-index faces that aren't polar, each in its smallest cell, at chemical potentials midway between those of the film's equilibria with its two neighbouring solids. In rev-vdW-DF2's tests of this slab with Cl, CO and an adatom, a finer k-mesh than the energies' moved an energy of adsorption by up to 0.02 eV (1.2%), a wider cell (where the site was the same) by 0.01 eV (1.1%), and more held layers by 0.04 eV (2.9%), where the percentages are of those energies' mean size.", "method": "Plane-wave PAW DFT in our DFT code. rev-vdW-DF2 made the structures and vibrations, from starts that learned potentials proposed, and r²SCAN+rVV10, optB88-vdW and RPBE are single points on those structures. optB88-vdW is close kin to rev-vdW-DF2, so their agreement shows little, and RPBE has no dispersion, so it binds large fragments too weakly. A star marks what is adsorbed. Each fragment is alone in its cell on a clean face, where a film that grows is crowded and rough. Energies are electronic, with no zero-point energy unless they say so. The slab is Al32Ni32, with its lowest 32 atoms held, in a cell of 0.94 nm² by 25 Å, with a dipole correction. Its k-mesh is 2×2 shifted for structures and 3×3 for energies, which are extrapolated from a Gaussian smearing of 0.2 eV. Each energy had a search for lower electronic states. rev-vdW-DF2's also tested for a magnet, and the other methods have spin only where it found one. Wavenumbers are with the slab held still, so by the reduced mass the stretch of a bond to one of its atoms is too low, by up to about half where that atom is much the lighter. Reactants and products are each at their lowest found, and apart, from runs that aren't among those timed here. Atoms count as bonded within 1.22 times the sum of their covalent radii plus 0.1 Å, and hollows of different stacking aren't told apart.", "search": "The learned potential PET-MAD began 18 scans and 40 guesses with the bonds half made, and refined the lowest, which it also tried at 24 other places. Another learned potential climbed from 32 copies of the lowest tops. DFT tried 2 of the lowest paths, and a lower one may exist. Moves between sites and conformers are taken to be faster than the step. One calculator jumped between all these structures, which is the likely cause of any warning on its trajectory's energy.", "known_errors": ["Against 15 barriers of small molecules on Ru, Rh, Ir and NiAl, derived from measurements (three are those of functionals that match molecular beams, one of them RPBE), the mean absolute error was 0.41 eV (46% of the mean size) in rev-vdW-DF2, 0.50 (55%) in r²SCAN+rVV10, 0.35 (39%) in optB88-vdW and 0.16 (18%) in RPBE. On average rev-vdW-DF2 put the 7 from the gas 0.56 eV (77%) too low, the 5 splittings on the surface 0.29 eV (31%) too low and the 3 recombinations 0.28 eV (22%) too high. In rev-vdW-DF2, 29 differences between them of over 0.2 eV (0.87 on average) were 58% off, and 86% had the right sign. So rev-vdW-DF2 missed our pass mark (0.2 eV and 25%, with differences under 50% off and 85% right in sign). RPBE met it. Trends between faces are barely tested. No measured case had a halogen, a precursor or a large ligand, or was on Mo or a silicide.", "A random 162 steps were searched again on PET-MAD alone, about three times as hard and from another seed. In rev-vdW-DF2 its top was over 0.1 eV lower (about 14% of a typical barrier) in 24, and that much higher in 11. Only 10 of the lower ones were converged saddles that lead to the products, and those were at most 0.5 eV lower.", "As a test of the program alone, VASP made r²SCAN+rVV10 single points on the same structures for 1099 steps of smaller fragments without spin. Its barriers differed from our DFT code's by a mean 0.004 eV (0.6% of their mean size), and by at most 0.03."], "outcome": "The top is a saddle that was converged on DFT's forces, with a negative curvature along its mode. DFT relaxations from its two sides gave the structures before and after it. Those could stop at 0.05 eV/Å, so either may be a shelf and no true minimum.", "top_above_the_reactants_eV": {"rev-vdW-DF2": 1.48, "r²SCAN+rVV10": 1.59, "optB88-vdW": 1.47, "RPBE": 1.73, "range": "0.26 eV, 17% of their mean size (0.12 eV without RPBE)"}, "reaction_energy_eV": {"rev-vdW-DF2": 0.63, "r²SCAN+rVV10": 0.64, "optB88-vdW": 0.66, "RPBE": 0.8, "range": "0.17 eV, 25% of their mean size (0.03 eV without RPBE)", "signs": "agree"}, "rates": {"about": "By transition-state theory, at kT/h over the highest in free energy of the top and the two sides, with no tunnelling, diffusion or count of equivalent paths. Where two fragments meet, a constant is per site, and is to be multiplied by both coverages. The adsorbate's atoms vibrate harmonically on a rigid slab, with imaginary modes and those under 50 cm⁻¹ raised to that, which understates the entropy of what is loosely bound.", "°C": [200, 300, 400], "forward": {"rev-vdW-DF2_zero_point_change_to_the_top_eV": -0.07, "rev-vdW-DF2_prefactor_over_the_top_at_300_°C_per_s": "3.2e+12", "log10_rate_constant_per_s": {"rev-vdW-DF2": [-2.6, 0.1, 2.0], "r²SCAN+rVV10": [-3.6, -0.8, 1.2], "optB88-vdW": [-2.5, 0.2, 2.1], "RPBE": [-5.2, -2.1, 0.1], "range": [2.7, 2.3, 2.0], "range_without_RPBE": [1.1, 1.0, 0.9]}}, "backward": {"rev-vdW-DF2_zero_point_change_to_the_top_eV": -0.01, "rev-vdW-DF2_prefactor_over_the_top_at_300_°C_per_s": "8.2e+12", "log10_rate_constant_per_s": {"rev-vdW-DF2": [3.8, 5.5, 6.6], "r²SCAN+rVV10": [2.9, 4.7, 5.9], "optB88-vdW": [4.3, 5.8, 6.9], "RPBE": [3.0, 4.7, 6.0], "range": [1.4, 1.1, 1.0], "range_without_RPBE": [1.4, 1.1, 1.0]}}}, "in_rev-vdW-DF2": {"apart": {"cyclo[C(CCH)CCHCHCH]*": "C to 1 Al and 2 Ni (×2); C to 1 Al; C to 2 Al and 1 Ni", "CH*": "C to 2 Al and 2 Ni", "cyclo[C(C)CCHCHCH]*": "C to 2 Al and 2 Ni; C to 1 Ni (×2); C to 1 Al and 1 Ni"}, "along_the_path": {"before": {"eV_against_the_top_on_the_structures_mesh": -1.01, "parting_C1–C3_Å": 1.4, "bonded": "C to 2 Al and 1 Ni; C to 1 Al and 2 Ni; C to 1 Ni (×2); C to 1 Al and 1 Ni"}, "top": {"eV_against_the_top_on_the_structures_mesh": 0.0, "parting_C1–C3_Å": 2.19, "bonded": "C to 2 Al and 1 Ni; C to 1 Al and 2 Ni; C to 1 Ni (×2); C to 1 Al and 1 Ni"}, "after": {"eV_against_the_top_on_the_structures_mesh": -0.37, "parting_C1–C3_Å": 3.08, "bonded": "C to 2 Al and 2 Ni; C to 1 Al and 2 Ni; C to 1 Ni (×2); C to 1 Al and 1 Ni"}}, "at_the_top": {"bonds_to_the_slab_Å": {"C1–Ni(s)": [1.92], "C1–Al(s)": [1.97, 2.09], "C3–Ni(s)": [1.94, 2.04], "C3–Al(s)": [2.03], "C4–Ni(s)": [2.05], "C5–Al(s)": [1.98], "C5–Ni(s)": [2.21], "C6–Ni(s)": [2.29]}, "own_bonds_Å": {"C3–C4": 1.43, "C4–C5": 1.5, "C5–C6": 1.44, "C6–C8": 1.45, "C4–C10": 1.46, "C8–C10": 1.38}, "bader_charge_e": -3.11, "bader_charges_e": {"C1": -1.32, "C3": -0.84, "C4": -0.08, "C5": -0.74, "C6": -0.14, "C8": -0.08, "C10": -0.09}, "work_function_eV": {"clean": 4.89, "with_it": 4.51}, "d_band_centre_of_the_bonded_atoms_when_clean_eV": -1.53, "largest_move_of_a_slab_atom_Å": 0.31, "wavenumbers_cm-1": "234i 88 157 215 227 263 345 369 435 479 557 569 627 697 697 731 744 788 801 870 925 1021 1057 1095 1122 1267 1299 1358 1437 3041 3099 3112 3139", "structure_Å": "C1 0.00 0.00 1.26; H2 0.06 0.11 2.34; C3 -2.18 -0.16 1.03; C4 -2.55 -1.34 1.74; C5 -3.89 -1.97 1.47; C6 -3.87 -3.24 2.14; H7 -4.75 -3.81 2.42; C8 -2.61 -3.38 2.83; H9 -2.33 -4.22 3.47; C10 -1.82 -2.26 2.60; H11 -0.83 -2.08 3.01; Al(s) 1.50 0.86 0.08; Al(s) -0.03 -1.55 0.04; Ni(s) -1.04 1.07 0.05; Al(s) -3.54 0.96 0.03; Ni(s) -2.58 -1.67 -0.29; Al(s) -5.22 -1.36 0.13; Ni(s) -4.16 -3.83 -0.06"}}, "run_times": ["a search for a fragment's poses with the learned potential PET-MAD (75 atoms): 476 s on 16 vCPUs (Intel Xeon).", "a search for a step's saddles with the learned potential PET-MAD (75 atoms): 548 s on 16 vCPUs (AMD EPYC).", "rev-vdW-DF2 search for a saddle and its ends in our DFT code, with the learned potential PET-MAD choosing the steps (75 atoms): 373 s on 16 vCPUs (AMD EPYC).", "rev-vdW-DF2 relaxation of a slab in our DFT code (64 atoms): 23 s on 16 vCPUs (AMD EPYC).", "rev-vdW-DF2 single point on a slab in our DFT code, with a search for lower electronic states, 3 runs (64 to 75 atoms): 12 to 166 s each on 16 vCPUs (AMD EPYC).", "r²SCAN+rVV10 single point on a slab in our DFT code, with a search for lower electronic states, 2 runs (64 to 75 atoms): 68 to 187 s each on 16 vCPUs (AMD EPYC).", "optB88-vdW single point on a slab in our DFT code, with a search for lower electronic states, 2 runs (64 to 75 atoms): 25 to 39 s each on 16 vCPUs (AMD EPYC).", "RPBE single point on a slab in our DFT code, with a search for lower electronic states, 2 runs (64 to 75 atoms): 17 to 22 s each on 16 vCPUs (AMD EPYC).", "searches for saddles and their ends with a learned potential, and not DFT (75 atoms): 23 s on one shared H100.", "rev-vdW-DF2 force constants of an adsorbate by finite differences in our DFT code, 2 runs (75 atoms): 396 to 453 s each on 16 vCPUs (AMD EPYC)."]}